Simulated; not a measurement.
{"formula": "NdFeSi", "space_group": "P4/nmm", "property": "magnetic ground state among collinear orders", "method": {"name": "r²SCAN", "program": "our DFT code", "known_error": "On metals of V to Ni other than oxides and halides in our tests, it told rightly whether a magnet has a net moment or is an antiferromagnet in 82 of 96, made strong magnets' net moments 14% too large on average, and gave moments to 13 of 22 that have no magnetic order. Its competing phases and elements may have used one too. Put on one zero, their energies agreed within 0.13 meV per atom in nine of ten, but about one magnetic run in fifty ended in another state."}, "notes": ["The moments are spins alone, and a site's is that within a sphere whose radius is about 0.4 of its atom's shortest bond.", "Nd is calculated as trivalent, with its 4f electrons held in the core, so their moment and levels are left out. Its PAW file is pslibrary's, regenerated with an added f projector that was set by agreement with VASP.", "r²SCAN puts the magnetic metals Cr, Fe and Co too low in energy beside many of their compounds, so one that has been made can seem unstable, most of all where that element is among its competing phases.", "r²SCAN can give a metal moments that are too large, or that the real one lacks, and can choose the wrong order."], "caution": "Some of these results are doubtful; see the notes after them.", "structure": {"origin_choice": 2, "cell": {"a": 4.155, "c": 6.837}, "sites": [["Nd", "2c", 0.25, 0.25, 0.3228], ["Fe", "2a", 0.75, 0.25, 0], ["Si", "2c", 0.25, 0.25, 0.8178]], "relaxed_in": "r²SCAN", "starting_structure": "a calculated one from the Materials Project"}, "values": {"magnetic_order_without_4f_moments": "antiferromagnetic", "kind_of_order_is_decided_in_this_method": true, "net_moment_without_4f_moments_μB_per_formula_unit": 0.0, "site_moments_without_4f_moments_μB": {"Fe": [2.43, -2.43]}, "list_of_orders": [{"order": "the ground state's order (spins opposed in half of the Fe–Fe pairs at 2.94 Å, all at 4.15 Å and none at 6.84 Å)", "energy_meV_per_magnetic_atom": -195}, {"order": "spins opposed in half of the Fe–Fe pairs at 2.94 Å, all at 4.15 Å and all at 6.84 Å", "energy_meV_per_magnetic_atom": -173}, {"order": "spins opposed in all of the Fe–Fe pairs at 2.94 Å, none at 4.15 Å and all at 6.84 Å", "energy_meV_per_magnetic_atom": -137}, {"order": "spins opposed in all of the Fe–Fe pairs at 2.94 Å, none at 4.15 Å and none at 6.84 Å", "energy_meV_per_magnetic_atom": -123}, {"order": "parallel spins", "energy_meV_per_magnetic_atom": 0}]}, "ground_state": {"method": "r²SCAN", "program": "our DFT code", "energy_above_hull_meV_per_atom": 67}, "notes_on_the_results": {"notes": ["By their coarse meshes of k-points, the list's energies can be several meV off.", "Learned potentials relaxed some other structures of this formula and put them higher, and DFT didn't calculate them, so one may still be lower.", "Spins are opposed in half of the Fe–Fe pairs at 2.94 Å and in all at 4.15 Å. The spins form alternating (110) layers, 2.9 Å apart.", "This is the lowest state found from 25 collinear starts. The list's distances and energies, per Fe, are from rougher runs with fewer k-points, on one structure close to the final one. With the two compared states relaxed and with the full k-points, this state lies 121 meV per Fe below parallel spins. The list leaves out further states, from −90 up.", "In its magnetic order, a distortion strains the crystal by up to 0.7%, which is averaged out in the structure that is given."]}}